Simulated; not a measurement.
{"formula": "MnNb2Te4", "space_group": "C2/m", "property": "magnetic ground state among collinear orders", "method": {"name": "r²SCAN", "program": "dft", "known_error": "On metals of V to Ni other than oxides and halides in our tests, it told rightly whether a magnet has a net moment or is an antiferromagnet in 82 of 96, made strong magnets' net moments 14% too large on average, and gave moments to 13 of 22 that have no magnetic order. Its competing phases and elements may have used any of our builds. Put on one zero, their energies agreed within 0.13 meV per atom in nine of ten, but about one magnetic run in fifty ended in another state."}, "notes": ["The moments are spins alone, and a site's is that within a sphere whose radius is about 0.4 of its atom's shortest bond.", "The values with spin–orbit coupling rest on a further run, with no atom moved and the spins started along c. All the others leave it out.", "Plain r²SCAN's moments in the antiferromagnetic metals that we tested were about right where the measured ones are large, but 1 to 2 μB too high where those are about 2 μB or less. Plain r²SCAN also gives moments, small or large, to many metals that have no magnetic order."], "caution": "Some of these results are doubtful; see the notes after them.", "values": {"magnetic_order": "antiferromagnetic", "kind_of_order_is_decided_in_this_method": true, "net_moment_μB_per_formula_unit": 0.0, "site_moments_μB": {"Mn": [4.25, -4.25], "Nb": [0.06, -0.06]}, "with_spin_orbit": {"sizes_of_spin_moments_μB": {"Mn": 4.25}}, "without_it_on_the_same_k_points": {"sizes_of_spin_moments_μB": {"Mn": 4.25}}, "list_of_orders": [{"order": "the ground state's order (spins opposed in none of the Mn–Mn pairs at 3.77 Å, all at 6.79 Å and all at 7.83 Å)", "energy_meV_per_magnetic_atom": -9.3}, {"order": "spins opposed in none of the Mn–Mn pairs at 3.77 Å, all at 6.79 Å and none at 7.83 Å", "energy_meV_per_magnetic_atom": -7.6}, {"order": "spins opposed in none of the Mn–Mn pairs at 3.77 Å, all at 6.79 Å and half at 7.83 Å", "energy_meV_per_magnetic_atom": -7.0}, {"order": "spins opposed in none of the Mn–Mn pairs at 3.77 Å, none at 6.79 Å and all at 7.83 Å", "energy_meV_per_magnetic_atom": -0.1}, {"order": "parallel spins", "energy_meV_per_magnetic_atom": 0}, {"order": "spins opposed in all of the Mn–Mn pairs at 3.77 Å, all at 6.79 Å and half at 7.83 Å", "energy_meV_per_magnetic_atom": 9.8}]}, "structure": {"cell": {"a": 15.19, "b": 3.771, "c": 6.789, "beta": 115.93}, "sites": [["Mn", "2a", 0, 0, 0], ["Nb", "4i", 0.2546, 0, 0.3259], ["Te", "4i", 0.1034, 0, 0.4511], ["Te", "4i", 0.3573, 0, 0.0227]], "relaxed_in": "r²SCAN", "starting_structure": "a calculated one from the Alexandria database"}, "ground_state": {"method": "r²SCAN", "program": "dft", "energy_above_hull_meV_per_atom": 21}, "notes_on_the_results": {"notes": ["By their coarse meshes of k-points, the list's energies can be several meV off.", "Spins are parallel out to 3.77 Å, and opposed in all of the Mn–Mn pairs at 6.79 Å and in none at 7.54 Å.", "This is the lowest state found from seven collinear starts. The list's distances and energies, per Mn, are from rougher runs with fewer k-points, on the structure relaxed from parallel spins. With the full k-points, and relaxed only where that promised a gain, this state lies 11.0 meV per Mn below parallel spins. Relaxing this order promised next to no gain, so its structure is the one to which the parallel start relaxed. The list leaves out further states, from +14.4 up."]}}